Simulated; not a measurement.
{"property": "adsorption energy beyond DFT", "adsorbate": "TiCl4", "adsorbate_name": "titanium tetrachloride", "adsorbate_formula": "Cl4Ti", "surface": "bare MgO(100)", "series": ["Adsorption of compounds of Ti on bare MgO(100), changing the ligands", "Adsorption of the compounds MCl4 on bare MgO(100), changing the central atom M", "Adsorption of TiCl4 on bare oxides, changing the oxide"], "definition": "The energy of the slab with one adsorbate, less those of the relaxed clean slab and the free adsorbate, so that a negative one means binding. It has no zero-point, thermal or spin–orbit term.", "slab": "The slab was cut from the bulk crystal, with 3 planes, of which the lowest is held. Its back is bare and relaxed. Its cell has 48 Mg and 48 O, and one adsorbate on one side, which is 0.71 per nm².", "structures": "A value beyond DFT is from single points on r²SCAN+rVV10's lattice and structures, and not at its own minimum. The structure with the adsorbate is the lowest found in which it stays whole, from poses that learned potentials proposed. Its Ti is bonded to 1 O of the surface; 4 of its Cl are each bonded to 1 Mg of the surface. Within the slab 1 Mg–O bond opened.", "methods": {"RPA": "Exact exchange and the RPA's correlation on PBEsol's orbitals, with PAW, cutoffs of 570 eV for the orbitals and 200 eV for the response, and the DFT code's own corrections for that cutoff and for the mesh. It takes the whole slab, without spin, in a cell 18 Å high, with the Γ point, and the free adsorbate in a box. rSE adds renormalised single excitations.", "the functionals": "Plane-wave PAW DFT, with a dipole correction and Gaussian smearing of 0.01 eV, extrapolated to none. r²SCAN+rVV10 relaxed the slabs at a cutoff of 570 eV with the Γ point. rev-vdW-DF2, RPBE-D3, HSE06-D3 and ωB97M-V are self-consistent single points on those structures, at 510 eV (570 for ωB97M-V). D3 is the dftd3 library's, with zero damping for RPBE and Becke–Johnson damping for HSE06. The free adsorbate is in a box, at Γ. The DFT code's cutoffs are the middle of a smooth edge, and its single points have its search for lower electronic states. The slab's runs have no spin, and that with the adsorbate was tested for a magnetic state."}, "known_errors": {"beyond DFT": "This sort of face and adsorbate is unchecked against measurements. Against 25 measured energies of small molecules on bare MgO, TiO₂ and ZnO, RPA+rSE erred by 0.15 eV (24%) on average, nearly all by binding too strongly, which met our marks; RPA erred by 0.09 eV (15%) on average, which met our marks; r²SCAN+rVV10 erred by 0.12 eV (20%) in the same cases. rSE can overshoot in bonds to a metal with an empty d shell, as it did by 0.23 eV (29%) against 13 measurements on TiO₂. In 76 adsorptions on covalent faces, mostly weak ones (with a median of 0.4 eV), correcting a cluster to CCSD(T) moved RPA+rSE by 0.03 eV (6%) on average, and the RPA alone lay 0.09 eV (17%) from the result. In tests of convergence alone, a finer mesh or a higher response cutoff moved the RPA by 0.01 eV (1%) on average.", "the functionals": "Against 25 measured energies of small molecules on bare MgO, TiO₂ and ZnO, r²SCAN+rVV10 passed our check. It missed them by 0.12 eV on average (20% of their mean), always binding too strongly, and changes between like cases by 0.08 eV (23%). The other methods' errors in the energies were 9% in rev-vdW-DF2, 17% in RPBE-D3, 24% in HSE06-D3 and 19% in ωB97M-V. None of those adsorbates had Cl or Ti, so this case counts as unchecked. In 76 adsorptions of molecules on silicon and, less often, its oxide and nitride, mostly weak ones, the mean differences from our values corrected to CCSD(T) were 8% (0.05 eV) for r²SCAN+rVV10, 10% for rev-vdW-DF2, 12% for ωB97M-V, 15% for RPBE-D3 and 17% for HSE06-D3. In 70 random cases, two searches that were at least as thorough as this one differed by over 0.05 eV in five (by up to 1.2 eV, or about 50%), and in a sixth only one of them found a minimum with the molecule whole. So a lower structure is missed in a few per cent or more. In 25 cases, 1.3 to 2 times the area moved the energy by 0.02 eV on average (1%), and 0.19 at most. In 27 cases on nine crystalline faces, a slab half as thick again moved it by 0.01 eV on average (1%) and 0.08 at most, but on rutile TiO₂(110) the thickness moved it by up to 0.3 eV (12%)."}, "adsorption_energy_eV": {"RPA+rSE": -2.26, "RPA": -1.95, "r²SCAN+rVV10": -2.31, "rev-vdW-DF2": -1.89, "RPBE-D3": -2.06, "HSE06-D3": -2.85, "ωB97M-V": -2.41}, "agreement": "All the methods agree on the sign.", "parts_of_RPA+rSE_eV": {"without_correlation": -0.9, "RPA_correlation": -1.05, "single_excitations": -0.31}, "structure": {"about": "In Å, from the slab's nearest atom, with z along the outward normal.", "cell_ang": [[11.866, 0.0, 0.0], [0.0, 11.866, 0.0], [0.0, 0.0, 25.0]], "adsorbate": ["Ti 0.00 0.00 1.77", "Cl -1.61 1.61 2.18", "Cl 1.61 -1.61 2.18", "Cl -1.61 -1.61 2.18", "Cl 1.61 1.61 2.18"], "nearest_atoms_of_the_slab": ["O 0.00 0.00 0.00", "Mg 1.60 1.60 -0.47", "Mg -1.60 1.60 -0.47", "Mg 1.60 -1.60 -0.47", "Mg -1.60 -1.60 -0.47", "O 3.00 3.00 -0.57", "O 3.00 -3.00 -0.57", "O -3.00 3.00 -0.57", "O -3.00 -3.00 -0.56", "O 2.96 0.00 -0.56", "O 0.00 2.96 -0.56", "O 0.00 -2.96 -0.56", "O -2.96 0.00 -0.56", "Mg 0.00 0.00 -2.74"]}, "run_times": ["the RPA on PBEsol's orbitals, in the DFT code, 2 runs (96 to 101 atoms): 47 to 50 s each on one H200.", "the RPA on PBEsol's orbitals, for the free adsorbate, in the DFT code (5 atoms): 21 s on one H200."]}